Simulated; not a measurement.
{"formula": "TeSe2", "space_group": "C2", "property": "band gap", "method": {"name": "HSE06, without phonons or spin–orbit coupling, but for the values that name the coupling", "program": "dft", "known_error": "In our tests on 150 semiconductors to which it gave 1 to 4 eV, HSE06 missed the measured gap by 0.3 eV on average, and was up to about 1 eV too narrow in ionic ones."}, "notes": ["HSE06's band edges were sought on its k-mesh, at points where the ground state's bands lie at or near their edges, and where its own levels pointed to a narrower gap. So a place that symmetry doesn't fix is usually taken from those bands, and is only rough.", "The change that spin–orbit coupling makes to the gap is from HSE06 made self-consistent with it.", "In our tests on 16 gaps under 4 eV, HSE06 with the coupling was 0.2 eV narrower than measured on average, and it can be 1 eV narrower in an ionic crystal.", "Coordinates of k are in the reciprocal axes of the conventional cell."], "structure": {"cell": {"a": 7.6, "b": 4.257, "c": 5.345, "beta": 91.11}, "sites": [["Te", "2a", 0, 0, 0], ["Se", "4c", 0.1157, 0.6172, 0.6599]], "relaxed_in": "r²SCAN+rVV10", "starting_structure": "a calculated one from the Materials Project"}, "values": {"band_gap_eV": 1.17, "gap_type": "indirect", "valence_top_at": "near k = (0.83, 0.37, 0.47)", "conduction_bottom_at": "near k = (1, 0.33, −0.5)", "least_direct_gap_eV": 1.25, "least_direct_gap_at": "near k = (1, 0.31, −0.49)", "band_gap_with_spin_orbit_eV": 1.06, "least_direct_gap_with_spin_orbit_eV": 1.1}, "ground_state": {"method": "r²SCAN+rVV10", "program": "dft", "energy_above_hull_meV_per_atom": 0, "band_gap_eV": 0.76, "band_gap_with_spin_orbit_eV": 0.67, "magnetic_order": "none"}, "notes_on_the_results": {"notes": ["At their nearest, the two edges' k-points lie 0.15 Å⁻¹ apart."]}, "run_times": {"this_property": ["HSE06 single point with band energies, 2 runs (3 atoms): 17 s (48 k-points, bands at 5 k-points) and 19 s (196 k-points, bands at 8 k-points) on 16 vCPUs.", "HSE06+SOC single point with band energies (3 atoms, 48 k-points, bands at 5 k-points): 51 s on 16 vCPUs (Intel Xeon).", "Together these used 23 vCPU-minutes."]}}